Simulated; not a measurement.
{"formula": "Ti3Ir4Al8", "space_group": "Fm-3m", "property": "magnetic moments under pressure", "method": {"name": "r²SCAN, from cells of slightly less and more volume with the shape and atoms relaxed, at 0 K", "program": "dft", "known_error": "In our tests of r²SCAN on three strongly magnetic metals, the net moment's fall with pressure was within 12% of the measured one in two of them, but three times too small in YFe₂, and in 29 crystals whose d ln m/d ln V was 1 or more, another meta-GGA found no magnetic order in half, and typically differed by a factor of two in the rest."}, "notes": ["The values leave out spin–orbit coupling."], "caution": "The crystal's structure or ground state is in some doubt; see the notes after the results.", "structure": {"cell": {"a": 12.123}, "sites": [["Ti", "24e", 0.2092, 0, 0], ["Ir", "4a", 0, 0, 0], ["Ir", "4b", 0.5, 0.5, 0.5], ["Ir", "24d", 0, 0.25, 0.25], ["Al", "32f", 0.157, 0.157, 0.157], ["Al", "32f", 0.3787, 0.3787, 0.3787]], "relaxed_in": "r²SCAN", "starting_structure": "a guess, made by putting other elements into another crystal's structure, and relaxing or resizing it with learned potentials"}, "values": {"log_moment_slope_with_log_volume": 8.74, "hydrostatic_bulk_modulus_GPa": 176}, "ground_state": {"method": "r²SCAN", "program": "dft", "energy_above_hull_meV_per_atom": 0, "magnetic_order": "antiferromagnetic"}, "notes_on_the_results": {"notes": ["With 2% less and more volume (steps of 0.02 in ln V), and the shape and atoms relaxed, in the same magnetic order, the pressure changes by +3.67 and −3.36 GPa, which is a bulk modulus of 176 GPa.", "The integral of the spin density's size, which is 0.09 μB per atom, changes by −18.54% when squeezed and by +16.41% when stretched, so d ln m/d ln V is 8.74.", "The remaining notes are on the crystal's structure and ground state.", "Only some starts reach its moments, and DFT often gives such a metal moments that the real one lacks, so this one's may not be real."]}, "run_times": {"this_property": ["r²SCAN relaxation in a fixed cell, 5 runs (60 atoms, 96 k-points, spin-polarised): from 4.0 min (1 step) to 11 min (4 steps) on 16 vCPUs (Intel Xeon), summing to 33 min."]}}